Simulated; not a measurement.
{"material": "amorphous SiO₂/largely crystalline HfO₂ with an oxide layer of 75% Pa and 25% Eu", "family": "dipole layers between amorphous silica and largely crystalline hafnia", "design": {"dopant": "Pa", "codopant": "Eu", "share": 25}, "added_cations_1e14_per_cm2": {"Eu": 1.81, "Pa": 5.44}, "method": "Learned potentials made this structure. NEP89 quenched the two films, and PET-MAD relaxed them, and then, with every mass set to 25 u, melted the middle of the stack at 5000 K, held it at 3200 K for 4.5 ps, cooled it to 1400 K in 9 ps and then to 100 K, and relaxed it. r²SCAN in VASP at 420 eV (PAW, Γ point, dipole correction) then relaxed it for up to 12 steps, towards 0.12 eV/Å. Atoms tagged 0 stayed where the potentials put them, and those tagged 2 moved as one body. A threshold shift is the vacuum step of a blank, which is the same stack with a layer of HfO₂, less this stack's. The learned potential is poor for open 4f shells, so it melted Y in place of Eu, and only the DFT relaxation tells the two apart. There Eu is trivalent, with its 4f electrons held in the core, so their levels are left out of the gap. Our DFT code has no PAW file of Eu, Gd or Yb with 4f in the core, so VASP calculated these cells. The undoped ones are our DFT code's.", "check_against_measurements": "This method missed its check: for six elements, differences between mean shifts were 0.32 V off, where 0.25 was allowed and predicting no change gives 0.44. That supports a large change's direction, and not its size. The other quantities are unchecked. No measured shift was compared for Eu. No measured shift was compared for Pa.", "limits": "There is no silicon channel, gate metal or fixed charge, and the layer was put at the interface by hand. The potentials have no explicit long-range electrostatics. PET-MAD's energies favour large dipoles more than r²SCAN's do, so it probably exaggerates differences between layers. The slab's free faces can set its gap. The melt's height is fixed by an assumed volume for each oxide, which the added thickness mostly repeats.", "note": "This is one small glass. Its step scatters from glass to glass by 0.6 to 1.2 V, depending on the layer, so only the mean of many is a prediction. A state's shares are of its weight inside VASP's PAW spheres, and another division would give other shares.", "zero_of_the_shifts": "The blank only adds HfO₂ to HfO₂, which should shift nothing, yet its vacuum step lies 0.26 ± 0.05 V from that of the stack with no layer, for an unknown cause. So the zero of these shifts is unsure by about that much, and those from the blank were mostly more negative than the measured ones.", "threshold_shift_of_all_cells_V": {"mean": -0.34, "standard_error": 0.055, "cells": 128, "mean_from_the_stack_with_no_layer": -0.075}, "r2SCAN": {"vacuum_step_hafnia_less_silica_eV": -1.394, "slab_gap_eV": 3.109, "highest_filled_state_shares": {"Si": 0.01, "O": 0.94, "Hf": 0.0, "Pa": 0.02, "Eu": 0.04}, "lowest_empty_state_shares": {"Si": 0.0, "O": 0.02, "Hf": 0.01, "Pa": 0.96, "Eu": 0.0}, "threshold_shift_V": -0.748, "largest_force_left_eV_per_angstrom": 0.092, "dopants": {"Eu": {"effective_coordination_number": 4.81, "oxygen_bond_angstrom": 2.292, "share_of_its_oxygens_on_Si": 0.64, "share_of_its_oxygens_on_Hf": 0.18}, "Pa": {"effective_coordination_number": 6.13, "oxygen_bond_angstrom": 2.224, "share_of_its_oxygens_on_Si": 0.39, "share_of_its_oxygens_on_Hf": 0.46}}, "Si_O_Si_bridges": 40, "oxygens_on_one_Si": 16, "O_O_bonds": 0}, "structure_from_the_learned_potentials": {"cell_angstrom": [10.5, 10.5, 30.0], "elements": "Si Si O O O Si O Si Si O O Si O O Si O O O O O O Si O O Si Si Si Si O O O Si O O O O Si O Si O O O O O Si O O O Si O O Si O Si O O Si O O O Si O Si O O O O O Si O Si O Hf O Hf O O O O O O O O O Hf Hf Hf Hf O O O O O O O Hf Hf Hf O O O O O Hf Hf O O O O Hf O Hf O O O Hf O Hf Hf O Hf O O Hf O O O O Hf Hf Hf O Hf O O O O O Hf O Hf O O O O O O Pa O Pa O O Eu O O Pa Pa O O O Eu Pa O O O Pa O O O O", "tags": "11010011101110000100101101000010011000100000001101111100010111110011101111111111112121212122211211222122222122221212212212121221212111212111122211111111111111111111111111", "positions_angstrom": [[7.956, 6.504, 12.29], [5.682, 7.509, 9.633], [6.332, 1.3, 5.327], [4.411, 6.571, 10.133], [5.314, 8.679, 8.534], [4.929, 1.329, 6.181], [6.104, 1.114, 11.75], [8.273, 4.212, 10.662], [3.472, 10.327, 14.188], [9.841, 3.925, 7.054], [8.02, 2.93, 11.674], [7.088, 9.85, 17.351], [1.238, 7.744, 13.874], [1.359, 10.039, 5.574], [8.41, 9.022, 7.521], [3.289, 8.158, 5.754], [5.456, 6.79, 6.55], [7.346, 5.423, 11.185], [3.045, 9.826, 7.767], [9.927, 9.384, 7.092], [1.878, 10.159, 14.293], [8.284, 3.799, 7.516], [3.762, 2.128, 11.762], [1.352, 3.199, 14.67], [10.483, 0.13, 6.219], [0.684, 9.1, 14.543], [7.74, 1.018, 6.101], [6.879, 6.454, 7.245], [4.402, 2.863, 6.261], [0.426, 1.409, 7.089], [1.436, 3.403, 11.736], [3.821, 6.833, 6.533], [3.861, 0.31, 5.49], [6.75, 2.982, 16.95], [2.756, 5.59, 14.337], [8.003, 7.577, 6.916], [0.567, 2.962, 7.48], [3.082, 6.84, 8.011], [0.908, 3.994, 10.333], [7.867, 2.301, 7.088], [8.279, 9.181, 9.113], [9.19, 0.723, 5.348], [6.716, 6.516, 8.864], [3.444, 5.372, 5.907], [4.472, 10.071, 8.54], [1.948, 3.514, 6.906], [8.636, 10.039, 11.459], [4.296, 0.039, 10.082], [2.856, 9.693, 6.136], [8.38, 5.35, 13.397], [10.329, 1.376, 12.604], [3.33, 5.755, 9.186], [6.502, 8.323, 10.765], [9.256, 0.194, 12.804], [8.104, 3.951, 9.108], [0.556, 2.949, 9.098], [3.469, 4.04, 6.856], [3.674, 1.419, 14.609], [7.447, 10.14, 6.883], [8.41, 7.562, 18.656], [7.041, 2.022, 12.697], [4.094, 10.148, 12.698], [1.253, 6.203, 14.3], [4.527, 3.859, 15.121], [3.98, 4.497, 8.361], [5.157, 0.792, 7.714], [1.964, 5.198, 9.896], [8.382, 9.324, 16.514], [4.517, 0.757, 11.535], [7.414, 4.981, 6.82], [8.107, 8.739, 10.668], [8.894, 7.435, 11.273], [7.838, 6.907, 20.484], [5.998, 8.652, 17.425], [7.856, 1.009, 20.484], [2.044, 4.697, 17.464], [9.396, 2.591, 21.062], [4.257, 0.573, 18.173], [0.62, 7.163, 19.061], [7.997, 0.968, 13.508], [7.22, 5.198, 19.63], [9.304, 5.439, 20.883], [2.419, 9.546, 24.664], [5.958, 7.592, 20.973], [2.417, 2.862, 23.139], [8.978, 3.963, 19.54], [5.916, 8.111, 23.144], [9.795, 0.137, 17.381], [4.167, 6.708, 22.658], [5.928, 0.468, 20.703], [9.419, 9.542, 24.669], [7.667, 9.23, 22.852], [2.416, 1.486, 24.611], [9.555, 8.009, 21.07], [3.882, 8.543, 19.328], [4.169, 0.197, 24.236], [0.696, 9.125, 20.27], [5.924, 3.99, 18.671], [2.418, 6.737, 24.614], [0.668, 9.23, 22.849], [0.67, 6.709, 22.658], [0.641, 4.102, 19.736], [0.667, 3.98, 22.846], [5.917, 2.863, 23.139], [7.668, 0.196, 24.237], [2.415, 4.295, 24.665], [7.666, 6.71, 22.658], [7.314, 2.691, 19.584], [4.166, 1.459, 22.655], [7.668, 5.446, 24.238], [0.67, 1.458, 22.653], [9.418, 2.862, 23.138], [6.075, 5.33, 17.079], [5.919, 4.291, 24.668], [9.405, 4.83, 17.716], [4.167, 5.446, 24.24], [7.669, 1.458, 22.654], [4.062, 9.139, 17.521], [0.668, 5.446, 24.236], [9.418, 6.733, 24.612], [0.706, 1.756, 20.248], [4.168, 3.98, 22.851], [2.178, 7.851, 21.08], [9.418, 8.112, 23.143], [4.655, 2.908, 19.961], [4.171, 9.232, 22.847], [9.418, 1.482, 24.607], [0.059, 1.371, 16.098], [2.419, 8.113, 23.142], [4.061, 1.008, 20.288], [0.668, 0.197, 24.235], [2.636, 5.365, 20.757], [4.049, 6.939, 20.462], [2.433, 2.614, 21.0], [5.917, 9.54, 24.673], [9.792, 2.029, 18.52], [9.418, 4.293, 24.666], [2.097, 0.143, 20.502], [2.859, 3.899, 19.321], [0.652, 9.789, 18.421], [0.746, 6.014, 20.691], [5.919, 1.48, 24.606], [7.668, 3.98, 22.849], [5.915, 6.732, 24.614], [4.418, 5.486, 19.07], [7.161, 7.6, 13.134], [9.889, 4.502, 10.837], [5.094, 1.983, 16.19], [0.508, 6.035, 15.744], [3.944, 5.598, 16.279], [3.242, 7.4, 16.854], [5.576, 6.339, 14.901], [3.151, 3.351, 13.369], [0.436, 5.36, 13.212], [8.134, 6.739, 15.804], [9.787, 7.043, 17.217], [0.582, 3.249, 16.871], [4.195, 3.37, 17.579], [9.802, 0.144, 20.564], [6.455, 2.977, 13.849], [6.54, 8.274, 14.973], [10.178, 3.417, 13.302], [4.288, 9.444, 15.286], [1.859, 2.232, 18.465], [9.832, 9.551, 13.766], [7.262, 4.842, 15.278], [0.304, 8.903, 16.095], [7.824, 0.073, 18.581], [6.437, 0.312, 16.207], [9.158, 3.624, 15.228]]}, "structure_after_r2SCAN": {"cell_angstrom": [10.5, 10.5, 30.0], "elements": "Si Si O O O Si O Si Si O O Si O O Si O O O O O O Si O O Si Si Si Si O O O Si O O O O Si O Si O O O O O Si O O O Si O O Si O Si O O Si O O O Si O Si O O O O O Si O Si O Hf O Hf O O O O O O O O O Hf Hf Hf Hf O O O O O O O Hf Hf Hf O O O O O Hf Hf O O O O Hf O Hf O O O Hf O Hf Hf O Hf O O Hf O O O O Hf Hf Hf O Hf O O O O O Hf O Hf O O O O O O Pa O Pa O O Eu O O Pa Pa O O O Eu Pa O O O Pa O O O O", "tags": "11010011101110000100101101000010011000100000001101111100010111110011101111111111112121212122211211222122222122221212212212121221212111212111122211111111111111111111111111", "positions_angstrom": [[8.12, 6.441, 12.24], [5.699, 7.519, 9.642], [6.332, 1.3, 5.327], [4.424, 6.573, 10.141], [5.314, 8.679, 8.534], [4.929, 1.329, 6.181], [6.154, 1.156, 11.663], [8.312, 4.182, 10.656], [3.584, 10.412, 14.17], [9.841, 3.925, 7.054], [8.117, 2.887, 11.646], [7.287, 9.836, 17.346], [1.408, 7.802, 13.849], [1.359, 10.039, 5.574], [8.41, 9.022, 7.521], [3.289, 8.158, 5.754], [5.456, 6.79, 6.55], [7.377, 5.383, 11.199], [3.045, 9.826, 7.767], [9.927, 9.384, 7.092], [1.99, 10.232, 14.231], [8.284, 3.799, 7.516], [3.804, 2.144, 11.714], [1.423, 3.296, 14.671], [10.483, 0.13, 6.219], [0.824, 9.155, 14.504], [7.74, 1.018, 6.101], [6.879, 6.454, 7.245], [4.402, 2.863, 6.261], [0.426, 1.409, 7.089], [1.466, 3.376, 11.703], [3.821, 6.833, 6.533], [3.861, 0.31, 5.49], [6.845, 2.947, 16.897], [2.973, 5.681, 14.414], [8.003, 7.577, 6.916], [0.567, 2.962, 7.48], [3.082, 6.84, 8.011], [0.935, 3.993, 10.314], [7.867, 2.301, 7.088], [8.279, 9.181, 9.113], [9.19, 0.723, 5.348], [6.716, 6.516, 8.864], [3.444, 5.372, 5.907], [4.472, 10.071, 8.54], [1.948, 3.514, 6.906], [8.735, 9.977, 11.461], [4.295, 0.03, 10.08], [2.856, 9.693, 6.136], [8.613, 5.282, 13.318], [10.317, 1.443, 12.615], [3.344, 5.764, 9.187], [6.541, 8.31, 10.78], [9.311, 0.198, 12.789], [8.104, 3.951, 9.108], [0.556, 2.949, 9.098], [3.469, 4.04, 6.856], [3.799, 1.502, 14.548], [7.447, 10.14, 6.883], [8.575, 7.527, 18.622], [7.11, 2.001, 12.644], [4.213, 10.176, 12.694], [1.46, 6.258, 14.284], [4.698, 3.816, 15.199], [3.98, 4.497, 8.361], [5.157, 0.792, 7.714], [1.971, 5.205, 9.88], [8.558, 9.245, 16.503], [4.568, 0.775, 11.498], [7.414, 4.981, 6.82], [8.154, 8.706, 10.657], [8.978, 7.373, 11.162], [8.022, 6.85, 20.434], [6.166, 8.673, 17.46], [8.064, 0.98, 20.426], [2.256, 4.667, 17.419], [9.592, 2.54, 20.992], [4.415, 0.601, 18.11], [0.781, 7.151, 18.984], [7.987, 0.886, 13.466], [7.418, 5.164, 19.563], [9.487, 5.401, 20.83], [2.608, 9.47, 24.589], [6.14, 7.51, 20.912], [2.605, 2.786, 23.063], [9.17, 3.932, 19.508], [6.105, 8.035, 23.069], [9.999, 0.115, 17.302], [4.356, 6.632, 22.583], [6.129, 0.462, 20.607], [9.607, 9.466, 24.594], [7.855, 9.154, 22.776], [2.605, 1.41, 24.536], [9.76, 7.941, 21.006], [4.072, 8.54, 19.323], [4.358, 0.121, 24.161], [0.879, 9.09, 20.217], [6.113, 3.95, 18.658], [2.606, 6.661, 24.538], [0.856, 9.154, 22.773], [0.859, 6.633, 22.582], [0.819, 4.082, 19.674], [0.856, 3.904, 22.77], [6.106, 2.787, 23.063], [7.857, 0.12, 24.162], [2.604, 4.219, 24.59], [7.854, 6.634, 22.583], [7.516, 2.662, 19.537], [4.355, 1.383, 22.579], [7.856, 5.37, 24.162], [0.858, 1.382, 22.578], [9.606, 2.786, 23.063], [6.229, 5.302, 17.074], [6.107, 4.215, 24.592], [9.618, 4.792, 17.682], [4.356, 5.37, 24.164], [7.857, 1.382, 22.579], [4.235, 9.141, 17.522], [0.857, 5.37, 24.161], [9.606, 6.657, 24.536], [0.899, 1.698, 20.173], [4.356, 3.904, 22.775], [2.348, 7.806, 21.013], [9.606, 8.036, 23.067], [4.84, 2.876, 19.954], [4.359, 9.156, 22.772], [9.606, 1.406, 24.532], [0.273, 1.359, 16.058], [2.607, 8.037, 23.066], [4.247, 0.988, 20.292], [0.857, 0.121, 24.159], [2.804, 5.344, 20.691], [4.225, 6.9, 20.407], [2.613, 2.563, 20.941], [6.105, 9.464, 24.597], [9.975, 2.029, 18.441], [9.607, 4.217, 24.59], [2.288, 0.107, 20.434], [3.022, 3.864, 19.286], [0.83, 9.804, 18.39], [0.914, 5.992, 20.618], [6.107, 1.404, 24.53], [7.857, 3.904, 22.773], [6.103, 6.656, 24.538], [4.586, 5.461, 19.021], [7.383, 7.557, 13.103], [9.925, 4.506, 10.839], [5.154, 1.896, 16.257], [0.67, 6.082, 15.71], [4.118, 5.543, 16.36], [3.499, 7.437, 16.787], [5.786, 6.219, 14.862], [3.31, 3.442, 13.36], [0.742, 5.403, 13.134], [8.302, 6.63, 15.778], [9.938, 7.054, 17.169], [0.684, 3.265, 16.853], [4.377, 3.35, 17.61], [9.999, 0.105, 20.512], [6.559, 3.004, 13.779], [6.746, 8.222, 14.97], [10.303, 3.515, 13.256], [4.4, 9.631, 15.348], [2.006, 2.226, 18.41], [9.947, 9.583, 13.762], [7.362, 4.737, 15.253], [0.472, 8.941, 16.067], [8.077, 0.042, 18.552], [6.652, 0.349, 16.248], [9.286, 3.618, 15.196]]}, "run_times": ["melt and quench of 2 cells with the learned potential PET-MAD, 64 runs (170 atoms): 2,748 to 5,863 s each on 4 vCPUs (AMD EPYC, Intel Xeon).", "r²SCAN relaxation in VASP, 128 runs (170 atoms): 1,240 to 6,112 s each on 16 vCPUs (AMD EPYC, Intel Xeon).", "HSE06 single point in VASP, 4 runs (170 atoms): 1,778 to 3,280 s each on 16 vCPUs (AMD EPYC)."]}